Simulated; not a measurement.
{"compound": "Fe(C16H20Si2)", "formula": "C16H20FeSi2", "g_per_mol": 324.4, "ligands_with_charges_guessed_from_their_bond_lengths": {"C16H20Si2": "C[Si](C)(C)C#C[Si](C)([c-]1cccc1)[c-]1cccc1, bound by 10 C"}, "crystal": "The start is a measured structure (at 100 K, Chabanne et al., 2011, doi:10.1039/c1py00298h; COD 1515750). As it's used here, it's in P-1 and is made of molecules, with 4 C16H20FeSi2 in a primitive cell.", "method": "Plane-wave PAW DFT in VASP 6.6.1, at 520 eV, without spin–orbit coupling. rev-vdW-DF2 relaxed the crystal, with its cell and in its starting symmetry unless a mode at Γ proved clearly unstable, and the free molecule. r²SCAN-D4, r²SCAN+rVV10 and, in all but the dearest crystals, PBE0-D4 are single points on those structures. The compound is taken to stay this crystal and to evaporate whole: melting, other crystal forms, the loss of a ligand and decomposition weren't calculated, so a value doesn't show that it can be sublimed. Each molecule is in a cube that keeps it over 9 Å from its images, with a dipole correction. The crystal's k-mesh is 2×2×2 for its energies, in a primitive cell of 11.0×13.2×13.4 Å, and repeats over at least 10.5 Å for its relaxation. PBE0's exact exchange is cut off at 7 Å in both phases. No larger or smaller molecule was tried in the vapour. Every method shares rev-vdW-DF2's harmonic vibrations. The crystal has no thermal expansion or disorder, which overstates the entropy of sublimation and the pressure. The gas is ideal, with one conformer and any mirror image. Above its melting point the real pressure is the liquid's, which is lower. The vibrations come from finite differences, of 0.007 Å in the gas and 0.007 Å in the crystal, in a cell of 156 atoms at one k-point, with Phonopy and no dipole–dipole correction. Imaginary modes count as real, and none as under 8 cm⁻¹. By our own approximation, each group that can turn has a weak further spring, so that its entropy tends to a free rotor's and doesn't grow without limit.", "known_errors": ["In a check against measurements, rev-vdW-DF2 met our marks for enthalpies and temperatures, but missed our mark for changes between like compounds. They're mostly halides, carbonyls, cyclopentadienyls and β-diketonates, with no amide or alkoxide. Some vibrations, single points and gases' shapes were redone after its first scores.", "On 69 measured crystals the enthalpy's mean error was 13% in rev-vdW-DF2, 13% in r²SCAN-D4, 19% in r²SCAN+rVV10 and 11% in PBE0-D4, with biases of +8%, +3%, +17% and +3%. Part of that is the measurements', as two of one compound differ by 13% on average, in the 39 that have several. In rev-vdW-DF2 the change between 92 like pairs was off by 14 kJ/mol (81% of its mean size), with the right sign in 40 of the 53 changes of 10 kJ/mol or more.", "On 29, the kelvins at which a measured pressure is reached were off by 8%, 12%, 8% and 12%, in that order of methods, and the pressures by a mean 1.0, 1.6, 1.0 and 1.7 powers of ten. For the 16 metal-organics, hypothetical packings included, log10 of the calculated pressure over the measured one averaged +1.2, +1.9, +0.1 and +2.4, and 9 M(acac)3's entropies of sublimation were 12 to 20% too high, which r²SCAN+rVV10's high enthalpies offset.", "Hypothetical packings were off by 24% in 25 enthalpies and 15% in 6 temperatures, in rev-vdW-DF2. The worst temperature, ZrBr4's, was off by -44%.", "A second DFT program, our DFT code, repeated 44 early crystals' static energies on the same structures. It differed by a mean 1.5% in r²SCAN+rVV10, but was always lower in rev-vdW-DF2: by 4 to 7% for compounds with carbon, and by up to 18% for halides.", "In small crystals, 680 eV (six tested) or finer grids (five) moved the static energies by 0.6% at most. Another 3 Å on the least vacuum and the mesh's least repeat (eleven) moved them by up to 0.3%, or 2% in SbI3. A larger cell for the vibrations moved six crystals' entropies by up to 1.6%, and their lowest optical modes by up to 7%, but in 39 whose first cell had forces of over 0.04 eV/Å it moved the entropy by up to 6%, and in 17 of those a low mode by 10 to 58%. ", "For a random 30 early molecules of over 35 atoms, a longer search of the gas's shapes, from another seed, gained at most 0.6 kJ/mol (0.3% of the static energy). "], "spin": {"net_unpaired_electrons": "0", "about": "No other spin of the crystal's own molecule was calculated."}, "sublimation": [{"change": "Fe(C16H20Si2), crystal → Fe(C16H20Si2), gas", "static_energy_kJ_per_mol": {"rev-vdW-DF2": 122.2, "r²SCAN-D4": 110.1, "r²SCAN+rVV10": 123.3, "PBE0-D4": 111.9, "range": "13.2 kJ/mol, 11% of their mean size"}, "enthalpy_at_298_K_kJ_per_mol": {"rev-vdW-DF2": 116.5, "r²SCAN-D4": 104.3, "r²SCAN+rVV10": 117.6, "PBE0-D4": 106.2, "range": "13.3 kJ/mol, 12% of their mean size"}, "entropy_at_298_K_and_1_bar_J_per_mol_K": 248, "zero_point_change_kJ_per_mol": -4.1}], "vapour_pressure_over_the_crystal": {"°C": [25, 50, 100, 150], "log10_Pa": {"r²SCAN-D4": [-0.3, 1.1, 3.3, 5.0], "r²SCAN+rVV10": [-2.6, -1.0, 1.5, 3.4], "PBE0-D4": [-0.6, 0.8, 3.1, 4.8]}, "K_at_which_it_is_133_Pa_(1_Torr)": {"rev-vdW-DF2": 385, "r²SCAN-D4": 344, "r²SCAN+rVV10": 389, "PBE0-D4": 350, "range": "45 K, 12% of their mean size"}}, "parts_of_the_first_static_energy_kJ_per_mol": {"parting_the_rigid_molecules_in_rev-vdW-DF2": 124.2, "their_relaxing_in_the_gas_in_rev-vdW-DF2": -1.9, "the_D4_term_of_r²SCAN-D4": 73.2, "the_D4_term_of_PBE0-D4": 121.6}, "in_rev-vdW-DF2": {"mean_bonds_Å": {"measured": {"Fe–C": 2.048}, "relaxed_crystal": {"Fe–C": 2.035}, "gas": {"Fe–C": 2.035}}, "crystal": {"density_g_per_cm3": 1.338, "short_contacts_between_molecules_Å": {"C···H": 2.62, "Si···H": 3.28, "H···H": 2.29, "Fe···C": 4.05}, "lowest_optical_modes_at_Γ_cm-1": "30 30 35 36 39 42 43 46 48 50 50 51", "space_group": "P-1", "hall_symbol": "-P 1", "cell_Å_and_degrees": [10.991, 13.153, 13.386, 118.987, 94.387, 102.935], "fractional_sites": "Fe 0.7668 0.3489 0.4910; Fe 0.7635 0.8520 0.4204; Si 0.1470 0.2412 0.1123; Si 0.7617 0.1902 0.2671; Si 0.2203 0.7113 0.0588; Si 0.5687 0.6564 0.2607; C 0.0065 0.2225 0.1768; C 0.9080 0.2082 0.2123; C 0.1910 0.3997 0.1383; C 0.2808 0.2152 0.1843; C 0.0991 0.1238 0.9523; C 0.6247 0.0587 0.1547; C 0.7479 0.2686 0.5908; C 0.8799 0.3285 0.6062; C 0.6549 0.4604 0.5079; C 0.7863 0.5219 0.5223; C 0.6984 0.1818 0.4685; C 0.9119 0.2781 0.4936; C 0.6162 0.3499 0.3958; C 0.8282 0.4494 0.4186; C 0.7992 0.1865 0.4051; C 0.7237 0.3401 0.3381; C 0.3569 0.6907 0.1287; C 0.4427 0.6751 0.1791; C 0.0825 0.6829 0.1261; C 0.2683 0.8716 0.0893; C 0.1826 0.5983 0.8977; C 0.5419 0.4951 0.2213; C 0.9354 0.8497 0.3673; C 0.8798 0.9260 0.3429; C 0.7052 0.9684 0.5649; C 0.7592 0.8908 0.5889; C 0.8445 0.7308 0.3097; C 0.7547 0.8543 0.2704; C 0.6018 0.8922 0.4642; C 0.6887 0.7669 0.5033; C 0.7297 0.7309 0.2480; C 0.5897 0.7650 0.4231; H 0.1079 0.4172 0.1053; H 0.2665 0.4133 0.0924; H 0.2250 0.4690 0.2324; H 0.3089 0.2803 0.2794; H 0.3659 0.2255 0.1472; H 0.2526 0.1225 0.1701; H 0.0779 0.0307 0.9367; H 0.1777 0.1373 0.9092; H 0.0147 0.1299 0.9081; H 0.5898 0.0762 0.0869; H 0.5451 0.0445 0.1965; H 0.6520 0.9741 0.1120; H 0.6943 0.2861 0.6596; H 0.9446 0.3994 0.6890; H 0.5942 0.4910 0.5705; H 0.8446 0.6078 0.5987; H 0.5988 0.1264 0.4294; H 0.0046 0.3065 0.4758; H 0.5228 0.2814 0.3626; H 0.9250 0.4693 0.4043; H 0.0598 0.5904 0.1121; H 0.9956 0.6916 0.0880; H 0.1044 0.7479 0.2210; H 0.2872 0.9384 0.1838; H 0.1929 0.8864 0.0433; H 0.3561 0.8892 0.0582; H 0.2602 0.6189 0.8568; H 0.0952 0.6014 0.8544; H 0.1690 0.5053 0.8809; H 0.4521 0.4621 0.2423; H 0.6203 0.4871 0.2709; H 0.5364 0.4357 0.1270; H 0.0302 0.8776 0.4202; H 0.9243 0.0218 0.3738; H 0.7369 0.0677 0.6133; H 0.8396 0.9204 0.6596; H 0.8569 0.6539 0.3157; H 0.6859 0.8882 0.2418; H 0.5451 0.9240 0.4212; H 0.7099 0.6867 0.4959"}, "gas": {"Fe(C16H20Si2)": {"search": "The learned potential OrbMol-v2 relaxed 24 shaken starts, with any groups turned, and no other isomer tried. DFT relaxed the shape that it has in the crystal's start, and the potential's lowest. They ended within 0.3 kJ/mol.", "ligand_atoms_at_bonding_distance": "Fe has 10 C", "dipole_D": 0.49, "symmetry_within_0.3_Å_with_its_nearly_free_rotors_taken_as_round": {"symmetry_number": 1}, "lowest_modes_cm-1": "3i 22 26 72 83 117 136 144 144 159 163 163", "structure_Å": "Fe -1.229 -1.730 -0.741; Si 3.069 2.539 1.939; Si -0.804 0.923 -0.585; C 1.602 1.963 0.985; C 0.628 1.570 0.350; C 4.539 1.485 1.434; C 3.371 4.345 1.524; C 2.699 2.329 3.767; C -1.825 2.290 -1.344; C -0.938 -2.465 -2.646; C 0.228 -2.688 -1.846; C -2.920 -2.319 0.283; C -1.754 -2.542 1.083; C -1.211 -1.058 -2.644; C 0.673 -1.420 -1.351; C -2.955 -0.930 -0.068; C -1.071 -1.292 1.226; C -0.220 -0.376 -1.826; C -1.796 -0.260 0.503; H 4.356 0.421 1.652; H 5.445 1.793 1.979; H 4.741 1.578 0.356; H 4.245 4.729 2.074; H 2.501 4.963 1.793; H 3.560 4.477 0.448; H 1.820 2.921 4.063; H 3.555 2.661 4.377; H 2.495 1.276 4.012; H -2.216 2.959 -0.563; H -2.681 1.876 -1.901; H -1.217 2.885 -2.042; H -1.512 -3.226 -3.170; H 0.697 -3.650 -1.651; H -3.655 -3.068 -0.004; H -1.443 -3.492 1.511; H -2.061 -0.585 -3.134; H 1.510 -1.261 -0.673; H -3.704 -0.464 -0.706; H -0.123 -1.141 1.740"}}}, "doubts": ["Some of these results are doubtful; see the notes after them."], "notes_on_the_results": {"doubts": ["Free Fe(C16H20Si2) has 1 mode under 15 cm⁻¹ in size. Unless it's only a group's turning, such a mode swings too far in the harmonic model, and each may overstate the pressure two to four times."]}, "run_times": ["r²SCAN single point on a molecule, to choose its spin, in VASP (39 atoms): 90 s on 16 vCPUs (AMD EPYC).", "rev-vdW-DF2 relaxation of a crystal and its cell in VASP (156 atoms): 1,567 s on 16 vCPUs (Intel Xeon).", "rev-vdW-DF2 force constants of a crystal by finite differences in VASP, 5 runs (156 atoms): 4,282 to 10,713 s each on 16 vCPUs (AMD EPYC, Intel Xeon).", "phonons and free energies from the force constants, in Phonopy (156 atoms): 8 s on 4 vCPUs (Intel Xeon).", "single points on a crystal, up to r²SCAN+rVV10, in VASP (156 atoms): 1,819 s on 16 vCPUs (AMD EPYC).", "single points on a crystal, up to PBE0, in VASP (156 atoms): 24,370 s on 32 vCPUs (AMD EPYC).", "rev-vdW-DF2 single point on a molecule in its crystal's shape, in VASP, 2 runs (39 atoms): 186 to 212 s each on 16 vCPUs (AMD EPYC, Intel Xeon).", "a search of a molecule's shapes, with the learned potential OrbMol-v2 (39 atoms): 112 s on 8 vCPUs (AMD EPYC).", "rev-vdW-DF2 relaxation of a molecule in VASP, 2 runs (39 atoms): 1,089 to 2,301 s each on 16 vCPUs (AMD EPYC).", "rev-vdW-DF2 force constants of a molecule by finite differences in VASP, 6 runs (39 atoms): 1,638 to 3,006 s each on 16 vCPUs (AMD EPYC, Intel Xeon).", "single points on a molecule, up to r²SCAN+rVV10, in VASP (39 atoms): 534 s on 16 vCPUs (AMD EPYC).", "single points on a molecule, up to PBE0, in VASP (39 atoms): 345 s on 16 vCPUs (AMD EPYC)."]}